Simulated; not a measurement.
{"formula": "TaB", "space_group": "Cmcm", "property": "core-level shift in X-ray photoemission", "of": {"line": "Ta 4f", "reference": "tantalum, in space group 229"}, "method": {"name": "r²SCAN without spin–orbit coupling, with a core electron lifted to the Fermi level on one atom in a supercell of 48 atoms, and the valence electrons relaxed (ΔSCF). Our own script subtracts the reference crystal's result", "program": "VASP 6.6.1", "known_error": "In our tests on 43 lines of metals it missed the measured shifts by 0.3 eV on average, and Pd's and Pt's in intermetallics were about 0.6 too high."}, "notes": ["A positive shift is a higher binding energy than the reference's. The initial-state part is from the level's depth in the ground state, and the screening part is positive where the hole is screened less well than in the reference. Satellites, vibrations and surfaces are left out.", "The level's depth is from the crystal's own cell, and the screening part from two runs of the supercell with the same settings, with the hole and without. There the hole's atom is a species of its own, and the others may have softer PAW files.", "The reference was calculated at its measured structure."], "structure": {"cell": {"a": 3.279, "b": 8.683, "c": 3.155}, "sites": [["Ta", "4c", 0, 0.1455, 0.25], ["B", "4c", 0, 0.44, 0.25]], "relaxed_in": "r²SCAN", "starting_structure": "a measured one from the Crystallography Open Database"}, "values": {"binding_energy_from_the_fermi_level_eV": 22.67, "binding_energy_shift_eV": 1.07, "initial_state_part_eV": 0.78, "screening_part_eV": 0.29, "counted_from": "the Fermi level", "reference_counted_from": "the Fermi level"}, "ground_state": {"method": "r²SCAN", "program": "our DFT code", "energy_above_hull_meV_per_atom": 0, "magnetic_order": "none"}, "run_times": {"this_property": ["VASP, r²SCAN ground state with its core levels, 2 runs: 19 s (1 atom, 23×23×23 k-mesh) and 47 s (4 atoms, 4,480 k-points) on 16 vCPUs (AMD EPYC).", "VASP, r²SCAN ΔSCF core-level binding energy from a ground state and a core-hole run, 2 runs: 5.0 min (27 atoms, 4×4×4 k-mesh) and 6.6 min (48 atoms, 48 k-points) on 16 vCPUs.", "Together these used 3.4 vCPU-hours.", "Its runs, timed or not, include those on its reference."]}}